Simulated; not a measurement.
{"formula": "Y2Ru2O7", "space_group": "Fd-3m", "property": "Raman spectrum", "method": {"name": "harmonic modes at Γ, from force constants by displacements in r²SCAN", "program": "The DFT code, with our own scripts for the modes and their symmetries", "known_error": "In our tests on 11 magnets with a gap, ten of them with a U, half of 62 measured Raman lines were met within 1.2%, and nine in ten within 3.8%."}, "notes": ["The magnetic order has less symmetry than the atoms, and the modes are averaged over its domains, so any splitting that it causes is left out.", "Scattering by magnons is left out.", "The remaining notes are on the crystal's structure and ground state.", "r²SCAN can choose the wrong magnetic order, or give one to a crystal that really has none."], "caution": "The crystal's structure or ground state is in some doubt; see the notes after the results.", "values": {"lines_allowed_by_symmetry": 6, "strongest_line_cm-1": null, "strongest_line_percent_of_area": null, "strongest_line_efficiency_1e-9_per_cm_per_sr": null, "total_efficiency_1e-9_per_cm_per_sr": null, "lines": [{"frequency_cm-1": 332, "symmetry": "T2g", "kinetic_energy_and_motion": "O 100%"}, {"frequency_cm-1": 366, "symmetry": "Eg", "kinetic_energy_and_motion": "O 100%"}, {"frequency_cm-1": 414, "symmetry": "T2g", "kinetic_energy_and_motion": "O 100%"}, {"frequency_cm-1": 513, "symmetry": "A1g", "kinetic_energy_and_motion": "O 100%"}, {"frequency_cm-1": 562, "symmetry": "T2g", "kinetic_energy_and_motion": "O 100%"}, {"frequency_cm-1": 698, "symmetry": "T2g", "kinetic_energy_and_motion": "O 100%; stretches Ru–O"}], "optical_modes_by_where_symmetry_allows_them": {"Raman": "A1g + Eg + 4T2g", "infrared": "7T1u", "neither Raman nor infrared": "3A2u + 3Eu + 2T1g + 4T2u"}}, "structure": {"origin_choice": 2, "cell": {"a": 10.148}, "sites": [["Y", "16c", 0, 0, 0], ["Ru", "16d", 0.5, 0.5, 0.5], ["O", "8a", 0.125, 0.125, 0.125], ["O", "48f", 0.4138, 0.125, 0.125]], "relaxed_in": "r²SCAN", "starting_structure": "a calculated one from the Materials Project"}, "ground_state": {"method": "r²SCAN", "program": "dft", "energy_above_hull_meV_per_atom": 0, "magnetic_order": "antiferromagnetic", "kind_of_order_is_decided_in_this_method": false}, "notes_on_the_results": {"notes": ["The lines' areas aren't calculated. The DFT code gives a magnet's only in a GGA, and in PBEsol without a U this one has no gap, or almost none.", "A separate calculation of its harmonic spectrum, by frozen waves, found no imaginary mode at its own wavevectors.", "The remaining notes are on the crystal's structure and ground state.", "The magnetic order is undecided, since the states that were compared may fill their orbitals differently.", "In its magnetic order, a distortion shifts atoms by up to 0.01 Å, which is averaged out in the structure that is given.", "Without a U, the gap in r²SCAN of a compound with moments on an open d shell can be several times too narrow.", "The ground state leaves out spin–orbit coupling, which is strong on Ru, and can change or remove the moments, and with them the order and any gap."]}, "run_times": {"this_property": ["r²SCAN finite-difference Γ-point phonons with their ground state (44 atoms, 72 k-points, spin-polarised): 86 min on 16 vCPUs (AMD EPYC).", "PBEsol single point (44 atoms, 36 k-points, spin-polarised): 65 s on 4 vCPUs (Intel Xeon).", "Together these used 23 vCPU-hours."]}}